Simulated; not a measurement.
{"formula": "NbCo4Ru", "space_group": "F-43m", "property": "orbital make-up of the electronic states", "method": {"name": "r²SCAN, with Löwdin's projections of the states", "program": "our DFT code", "known_error": "In our tests on 61 crystals, our DFT code and VASP agreed within 0.05 eV on a centre and 1 point on a share nine times in ten, but another choice of orbitals often changes a share by 10 to 60% of itself, and typically moves a centre by 0.1 eV, or by 0.3 for an early metal's d and 0.7 for a metal's p."}, "notes": ["Our DFT code projects the states on free atoms' orbitals, made orthogonal by Löwdin's method, and our own script averages over energy, so counts and shares are approximate.", "A shell's centre is the mean energy of the middle 80% of its filled states, over all its element's atoms, and its marks are the means around their 10% and 90% points. Its count includes its share of the bonds, so a formally empty shell has one too.", "Energies are from the Fermi level, and states are counted down to −12 eV, or −17 for Nb 4d. A shell may have gaps between its marks, so its centre is a mean and needn't be a level. Weight in a distant band can pull a mark far out, and the centre too.", "Densities of states are of both spins, and are converged to about 5%, except beside narrow peaks and in dips. Those at the Fermi level are averaged over about 0.1 eV, so beside a steep edge they take in its tail.", "The rest of the states lies in shells that aren't named, such as most elements' outer s, or in no orbital, as between the atoms. Most metals' empty p shells aren't projected on, so their neighbours' counts and shares take in part of that weight.", "The remaining notes are on the crystal's structure and ground state.", "r²SCAN puts the magnetic metals Cr, Fe and Co too low in energy beside many of their compounds, so one that has been made can seem unstable, most of all where that element is among its competing phases.", "r²SCAN can give a metal moments that are too large, or that the real one lacks, and can choose the wrong order."], "caution": "The crystal's structure or ground state is in some doubt; see the notes after the results.", "values": {"filled_shells": {"Nb 4d": {"electrons_per_atom": 4.4, "centre_eV": -2.81, "lower_mark_eV": -5.4, "upper_mark_eV": -0.5}, "Co 3d": {"electrons_per_atom": 7.7, "centre_eV": -3.05, "lower_mark_eV": -5.0, "upper_mark_eV": -1.0}, "Ru 4d": {"electrons_per_atom": 7.4, "centre_eV": -2.59, "lower_mark_eV": -5.0, "upper_mark_eV": -0.7}}, "states_at_the_fermi_level_per_eV_per_atom": 0.71, "mean_states_per_eV_per_atom_in_ranges_from_the_fermi_level": {"−1.5 to 0 eV": 0.97, "−0.3 to 0 eV": 0.75, "0 to 0.3 eV": 1.06, "0 to 1.5 eV": 1.03}, "shares_at_the_fermi_level_percent": {"Co 3d": 54, "Nb 4d": 19, "Ru 4d": 16, "the rest": 10}, "states_at_the_fermi_level_per_eV_per_atom_of_its_element": {"Nb 4d": 0.82, "Co 3d": 0.58, "Ru 4d": 0.71}}, "structure": {"cell": {"a": 6.664}, "sites": [["Nb", "4a", 0, 0, 0], ["Co", "16e", 0.625, 0.625, 0.625], ["Ru", "4c", 0.25, 0.25, 0.25]], "relaxed_in": "r²SCAN", "starting_structure": "a calculated one from the Alexandria database"}, "ground_state": {"method": "r²SCAN", "program": "our DFT code", "energy_above_hull_meV_per_atom": 13, "magnetic_order": "ferromagnetic"}, "notes_on_the_results": {"notes": ["Within 1.5 eV of the Fermi level the density of states, per eV and atom and averaged over about 0.1 eV, is highest (1.39) at +0.65 eV. It stays above half of that from −0.03 to +1.33 eV. Within 1.5 eV of the Fermi level it is lowest (0.56) at −0.95 eV.", "The remaining notes are on the crystal's structure and ground state.", "The ground state leaves out spin–orbit coupling, which is strong on Ru, and can change or remove the moments, and with them the order and any gap."]}, "run_times": {"this_property": ["Our DFT code, r²SCAN single point with density of states (6 atoms, 9×9×9 k-mesh, 17×17×17 k-mesh for the density of states, spin-polarised): 76 s on 4 vCPUs (AMD EPYC)."]}}